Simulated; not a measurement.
{"formula": "Sc7Mg5", "space_group": "Cm", "property": "electric field gradients and quadrupole couplings", "method": {"name": "r²SCAN", "program": "dft", "known_error": "In our tests on 74 crystals, none a known magnet or with a U, 83 quadrupole couplings lay typically 10% from the measured ones, but small ones can be far off, and in four salts with nearly degenerate d orbitals Fe's Mössbauer splittings were mostly 1.6 to 3 times too large."}, "notes": ["The gradients are for atoms at rest. Vzz is the tensor's principal value of largest size. A coupling is the size of eQVzz/h, for the isotope's tabulated quadrupole moment Q (Stone, IAEA, INDC(NDS)-0833, 2021). A site's number counts its element's sites in the structure's order.", "The gradients are those of the magnetic state, whose order, uneven filling of the orbitals or slight distortion can give a site a gradient or an asymmetry that the structure's symmetry forbids. Where it makes a site's atoms differ, the largest is given. An NQR line leaves out the hyperfine field of that order, which would split it.", "The remaining notes are on the crystal's structure and ground state.", "r²SCAN can give a metal moments that are too large, or that the real one lacks, and can choose the wrong order."], "caution": "Some of these results are doubtful; see the notes after them.", "values": {"sites": {"Sc1": {"Vzz_1e21_V_per_m2": 0.92, "asymmetry": 0.05, "Vzz_axis": "at 85° to its shortest bond (to Sc)", "isotope": "45Sc", "quadrupole_coupling_size_MHz": 4.91, "highest_NQR_line_MHz": 1.05}, "Sc2": {"Vzz_1e21_V_per_m2": 0.92, "asymmetry": 0.5, "Vzz_axis": "at 48° to its shortest bond (to Sc)", "isotope": "45Sc", "quadrupole_coupling_size_MHz": 4.87, "highest_NQR_line_MHz": 1.02}, "Sc3": {"Vzz_1e21_V_per_m2": 1.03, "asymmetry": 0.22, "Vzz_axis": "at 44° to its shortest bond (to Mg)", "isotope": "45Sc", "quadrupole_coupling_size_MHz": 5.47, "highest_NQR_line_MHz": 1.17}, "Sc4": {"Vzz_1e21_V_per_m2": 1.09, "asymmetry": 0.31, "Vzz_axis": "at 82° to its shortest bond (to Sc)", "isotope": "45Sc", "quadrupole_coupling_size_MHz": 5.82, "highest_NQR_line_MHz": 1.23}, "Sc5": {"Vzz_1e21_V_per_m2": -1.25, "asymmetry": 0.49, "Vzz_axis": "along b (towards a neighbouring Sc)", "isotope": "45Sc", "quadrupole_coupling_size_MHz": 6.66, "highest_NQR_line_MHz": 1.39}, "Sc6": {"Vzz_1e21_V_per_m2": -0.56, "asymmetry": 0.28, "Vzz_axis": "towards a neighbouring Mg", "isotope": "45Sc", "quadrupole_coupling_size_MHz": 3.01, "highest_NQR_line_MHz": 0.639}, "Sc7": {"Vzz_1e21_V_per_m2": 1.34, "asymmetry": 0.67, "Vzz_axis": "towards a neighbouring Mg", "isotope": "45Sc", "quadrupole_coupling_size_MHz": 7.12, "highest_NQR_line_MHz": 1.45}, "Mg1": {"Vzz_1e21_V_per_m2": -0.65, "asymmetry": 0.66, "isotope": "25Mg", "quadrupole_coupling_size_MHz": 3.13, "highest_NQR_line_MHz": 0.875}, "Mg2": {"Vzz_1e21_V_per_m2": -0.72, "asymmetry": 0.29, "isotope": "25Mg", "quadrupole_coupling_size_MHz": 3.46, "highest_NQR_line_MHz": 1.02}, "Mg3": {"Vzz_1e21_V_per_m2": -0.47, "asymmetry": 0.19, "isotope": "25Mg", "quadrupole_coupling_size_MHz": 2.25, "highest_NQR_line_MHz": 0.671}, "Mg4": {"Vzz_1e21_V_per_m2": -0.56, "asymmetry": 0.79, "isotope": "25Mg", "quadrupole_coupling_size_MHz": 2.71, "highest_NQR_line_MHz": 0.743}, "Mg5": {"Vzz_1e21_V_per_m2": 0.51, "asymmetry": 0.73, "isotope": "25Mg", "quadrupole_coupling_size_MHz": 2.44, "highest_NQR_line_MHz": 0.675}}}, "structure": {"cell": {"a": 16.689, "b": 3.295, "c": 11.95, "beta": 118.47}, "sites": [["Sc", "2a", 0, 0, 0], ["Sc", "2a", 0.0317, 0, 0.7518], ["Sc", "2a", 0.1627, 0, 0.5019], ["Sc", "2a", 0.1981, 0, 0.2548], ["Sc", "2a", 0.3649, 0, 0.7508], ["Sc", "2a", 0.4977, 0, 0.5036], ["Sc", "2a", 0.833, 0, 0.5048], ["Mg", "2a", 0.3299, 0, 0.9979], ["Mg", "2a", 0.5277, 0, 0.2498], ["Mg", "2a", 0.6671, 0, 0.0039], ["Mg", "2a", 0.6963, 0, 0.7514], ["Mg", "2a", 0.8632, 0, 0.2496]], "relaxed_in": "r²SCAN", "starting_structure": "a calculated one from the Alexandria database"}, "ground_state": {"method": "r²SCAN", "program": "dft", "energy_above_hull_meV_per_atom": 37, "magnetic_order": "antiferromagnetic"}, "notes_on_the_results": {"notes": ["At Mg1, Mg2, Mg3, Mg4 and Mg5, a coarser mesh of k-points may change the gradient by up to a quarter, or by 0.04 × 10²¹ V/m² where it is small."]}, "run_times": {"this_property": ["r²SCAN single point with electric field gradients, 2 runs (24 atoms, spin-polarised): 6.1 min (160 k-points) and 11 min (336 k-points) on 16 vCPUs (AMD EPYC)."]}}